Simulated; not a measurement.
{"material": "Fm-3m Ni(111) on P6/mmm ThNi₂(0001)", "family": "joints between two conductors", "design": {"substrate": "ThNi2", "film": "Ni", "fit": 1}, "method": "One abrupt interface between two stoichiometric slabs in vacuum, at 0 K, with the film strained to the substrate. Each crystal was relaxed beforehand in r²SCAN+rVV10 in VASP. The learned potential PET-MAD ranked its faces and endings, and with D3 chose the arrangement, and but for a ferromagnet set the film's thinning and inner displacements and each slab's far face, which DFT holds as they are. r²SCAN+rVV10 in our DFT code (PAW, 480 eV, dipole correction) relaxed up to 6 Å on each side of the interface, and the same atoms of each slab alone, for up to three pairs of endings. The values are those of the pair with the highest work of separation less what its two cuts cost in the potential.", "check_against_measurements": {"summary": "The works were compared with published values for 30 pairs. The 6 pairs of solid elements, whose values rest on estimated surface energies, were 0.27 J/m² off (root mean square), but the 24 of a metal on a carbide, nitride or boride, mostly measured as liquid drops and then raised by 28% (the median by which the solid metals' calculated surface energies exceed their liquids' measured surface tensions), were 1.3 J/m² too high on average, and their differences hardly beat predicting none (1.15 against 1.26 J/m²). The work functions of 41 faces, nearly all of elements, were 0.31 eV off, and 0.11 eV too low on average. Works between other compounds, and the distance, are unchecked. About a fifth of the library was added after this comparison: most of its magnets, ordered alloys and semimetals, every crystal of over 24 atoms, and those with Pr, Nd or a noble gas.", "properties": {"work of separation": {"bar": "missed, with an error in a change of 1.18 J/m², against a bar of 0.45 and 1.44 for predicting no change", "least_change_taken_as_resolved": "1.45 J/m²"}, "contact potential": {"bar": "missed, with an error in a change of 0.41 eV, against a bar of 0.30 and 0.82 for predicting no change", "least_change_taken_as_resolved": "0.45 eV"}}}, "known_limit": "Where a line on other endings gives only their values, their warnings weren't printed. Such an ending may have a field, charge in its bands, next to no gap or rearranged atoms, as about half of those in a test of junctions did.", "warnings": ["Nothing tests whether the two crystals would react, or whether this interface could be grown. Other faces, endings or oxygen contents can give very different values."], "substrate": {"formula": "ThNi2", "space_group": "P6/mmm", "lattice_lengths_A": [4.066, 4.066, 3.759], "face": "(0001)", "cells_in_the_ending": 1, "outer_planes_before_relaxing": "Ni₂, Th at 1.9 Å", "bare_work_function_eV": 4.8}, "film": {"formula": "Ni", "space_group": "Fm-3m", "lattice_lengths_A": [3.469, 3.469, 3.469], "face": "(111)", "cells_in_the_ending": 1, "outer_planes_before_relaxing": "Ni, Ni at 2.0 Å", "bare_work_function_eV": 5.17}, "fit": "3 cells of Ni(111) on 1 of ThNi₂(0001), with [11-2] along [11-20], in 14.3 Å² and 30 atoms; the film is strained by −4.3% and −4.3% in the plane and +4.7% along its normal", "values": {"work_of_separation_J_per_m2": 4.12, "shortest_distance_across_A": 2.4, "contact_potential_eV": 0.37}, "standard_errors": {}, "definitions": {"work_of_separation_J_per_m2": "The energy to part the interface into two relaxed slabs, with the film still strained.", "shortest_distance_across_A": "The shortest distance between an atom of the substrate and one of the film.", "contact_potential_eV": "The film's work function less the substrate's, on the bare faces that join."}, "search": ["the learned potential PET-MAD, with D3's dispersion, relaxed 32 placings of 2 pairs of endings, and has a work of separation of 4.72 J/m² for this one", "ThNi₂ ends, before relaxing and in one cell of its face, in Ni₂, Th at 1.9 Å", "in the search, ferromagnetic Ni kept its bulk's structure throughout"], "other_endings": ["in the same DFT with ThNi₂ ending in Th, Ni₂ at 1.9 Å, which ranks 0.43 J/m² behind: contact potential +2.09 eV and work of separation 3.67 J/m²"], "bonding": "shortest distance across 2.40 Å (Ni–Ni, the film's atom first); contacts within 1.17 times their covalent radii and 0.7 Å of both atoms' shortest: Ni–Ni 41.9 per nm² at 2.40 Å", "structure": {"cell_A": [[4.066, 0.0, 0.0], [-2.033, 3.521, 0.0], [0.0, 0.0, 38.4]], "symbols": "Th Ni Ni Th Ni Ni Th Ni Ni Th Ni Ni Ni Ni Ni Ni Ni Ni Ni Ni Ni Ni Ni Ni Ni Ni Ni Ni Ni Ni", "substrate_atoms": 12, "positions_from_the_learned_potential_A": [[-2.03, 3.52, 6.68], [0.01, 2.34, 8.23], [2.04, 1.17, 8.22], [2.03, 3.52, 10.25], [-0.0, 2.35, 12.05], [2.03, 1.17, 12.05], [0.0, 0.0, 13.93], [0.0, 2.34, 15.75], [2.04, 1.17, 15.75], [-2.03, 3.52, 17.71], [0.0, 2.34, 19.27], [2.03, 1.17, 19.27], [0.0, 2.34, 31.72], [0.68, 1.17, 29.62], [1.36, 2.34, 27.52], [0.0, 2.34, 25.42], [0.68, 1.17, 23.32], [1.36, 2.34, 21.23], [2.03, 3.51, 31.72], [2.71, 2.34, 29.62], [-0.68, 3.51, 27.52], [2.03, 3.51, 25.42], [2.71, 2.34, 23.32], [-0.68, 3.51, 21.23], [2.03, 1.17, 31.72], [0.68, 3.51, 29.62], [3.39, 1.17, 27.52], [2.03, 1.17, 25.42], [0.68, 3.51, 23.32], [3.39, 1.17, 21.23]], "relaxed_positions_A": [[-2.03, 3.52, 6.68], [0.01, 2.34, 8.23], [2.04, 1.17, 8.22], [2.03, 3.52, 10.25], [0.0, 2.35, 12.05], [2.03, 1.17, 12.05], [0.0, 0.0, 13.93], [0.0, 2.35, 15.76], [2.03, 1.17, 15.76], [-2.03, 3.52, 17.7], [0.0, 2.34, 19.31], [2.03, 1.17, 19.31], [0.0, 2.34, 31.64], [0.68, 1.16, 29.54], [1.36, 2.34, 27.44], [0.0, 2.34, 25.4], [0.68, 1.17, 23.34], [1.37, 2.36, 21.29], [2.03, 3.51, 31.64], [2.71, 2.34, 29.54], [-0.68, 3.51, 27.44], [2.03, 3.51, 25.38], [2.71, 2.34, 23.34], [-0.69, 3.52, 21.29], [2.03, 1.16, 31.64], [0.68, 3.51, 29.54], [3.39, 1.16, 27.44], [2.03, 1.16, 25.4], [0.68, 3.51, 23.34], [3.4, 1.16, 21.29]], "largest_force_eV_per_A": 0.023}, "run_times": ["structure search with the learned potential PET-MAD and D3 (30 atoms): 88 s on 16 vCPUs (AMD EPYC).", "r²SCAN+rVV10 relaxation of a slab in our DFT code, 3 runs (12 to 30 atoms): 67 to 835 s each on 16 vCPUs (AMD EPYC, Intel Xeon).", "r²SCAN+rVV10 single point of a slab in our DFT code, 3 runs (12 to 30 atoms): 33 to 1,107 s each on 16 vCPUs (AMD EPYC).", "r²SCAN+rVV10 relaxation of a slab in our DFT code, 2 runs (18 to 30 atoms): 83 to 297 s each on 16 vCPUs (AMD EPYC).", "r²SCAN+rVV10 single point of a slab in our DFT code, 2 runs (18 to 30 atoms): 57 to 218 s each on 16 vCPUs (AMD EPYC)."]}